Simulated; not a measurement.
{"formula": "Ba3Sr3Sb2P4", "space_group": "P-62m", "property": "band gap under pressure", "method": {"name": "r²SCAN+rVV10, from cells of slightly less and more volume with the shape and atoms relaxed, at 0 K", "program": "dft", "known_error": "In our tests of r²SCAN on nine mostly stiff crystals without moments, the gap's dE/d ln V was on average 1.0 eV from the measured one and its dE/dP 7 meV per GPa, though a soft crystal's error per GPa can be many times that."}, "notes": ["The slopes leave out spin–orbit coupling, which can change them.", "The remaining notes are on the crystal's structure and ground state.", "Without spin–orbit coupling, a narrow gap in r²SCAN+rVV10 of a compound of Sb, Te, Hg or Tl can be too wide as well as too narrow.", "With spin–orbit coupling a gap in r²SCAN+rVV10 is usually too narrow, so it needn't be nearer the real one than the gap without."], "caution": "Some of these results are doubtful; see the notes after them.", "structure": {"cell": {"a": 8.475, "c": 6.476}, "sites": [["Ba", "3f", 0.3776, 0, 0], ["Sr", "3g", 0.6697, 0, 0.5], ["Sb", "2e", 0, 0, 0.2197], ["P", "4h", "1/3", "2/3", 0.3216]], "relaxed_in": "r²SCAN+rVV10", "starting_structure": "a calculated one from the Open Quantum Materials Database"}, "values": {"gap_slope_with_pressure_meV_per_GPa": 0.2, "gap_slope_with_log_volume_eV": -0.01, "least_direct_gap_slope_with_log_volume_eV": 0.54, "hydrostatic_bulk_modulus_GPa": 40.8}, "ground_state": {"method": "r²SCAN+rVV10", "program": "dft", "energy_above_hull_meV_per_atom": 35, "band_gap_eV": 0.6, "band_gap_with_spin_orbit_eV": 0.49, "magnetic_order": "none"}, "notes_on_the_results": {"notes": ["With 2% less and more volume (steps of 0.02 in ln V), and the shape and atoms relaxed, the pressure changes by +0.85 and −0.78 GPa, which is a bulk modulus of 40.8 GPa. Each 1% of volume changes a by 0.34% and c by 0.32%.", "The r²SCAN+rVV10 gap changes by −1 meV when squeezed and by −1 meV when stretched, so dE/d ln V is −0.01 eV and dE/dP is 0.2 meV per GPa. The two sides differ, so that slope is rough.", "The least direct gap changes by −13 meV when squeezed and by +9 meV when stretched, so its dE/d ln V is 0.54 eV and its dE/dP is −13.2 meV per GPa.", "A slope of under 1 eV in the volume is within the method's error, so even its sign is unsure."]}, "run_times": {"this_property": ["r²SCAN+rVV10 relaxation in a fixed cell, 5 runs (12 atoms, 150 k-points): from 9 s (1 step) to 19 s (5 steps) on 16 vCPUs (AMD EPYC), summing to 73 s.", "r²SCAN+rVV10 single point with band energies, 3 runs (12 atoms, 80 k-points, bands at 28 k-points): 9 to 12 s each on 16 vCPUs (AMD EPYC), summing to 31 s.", "Together these used 28 vCPU-minutes."]}}